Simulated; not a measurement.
{"formula": "ZnSe", "space_group": "P6_3mc", "property": "point defect", "of": {"defect": "Se vacancy"}, "method": {"name": "r²SCAN supercell at one k-point, searched from several starting structures in PBEsol, corrected for its size, and set against HSE06's band edges", "program": "VASP 6.6.1, with our DFT code for the band edges and the permittivity, and pydefect 0.10.1 for the correction", "known_error": "Seven anion vacancies' levels were 0.6 eV from measured ones on average; formation energies were 0.5 eV off for Schottky and Frenkel pairs, nearly all in halides, and a like calculation of neutral oxygen vacancies was 0.8 eV off."}, "notes": ["Charges from +2 to 0 were calculated, in a supercell of 48 atoms whose images lie 10.4 Å apart. There, at one mean-value k-point, away from Γ, VASP relaxed seven defect structures with PBEsol, and then, with r²SCAN, the best at each charge that the defect held. A relaxation stops, often at its first step in the second functional, once it is predicted to gain under 4 meV more in the first or 8 meV in the second, and that gain is counted. One that runs out of steps may have up to 50 meV left. The size correction (after Kumagai and Oba) uses a static permittivity of 9.1 to 9.6 by axis.", "The remaining notes are on the crystal's structure and ground state.", "The gap in r²SCAN is typically 20 to 30% too narrow, by our tests."], "caution": "Some of these results are doubtful; see the notes after them.", "structure": {"cell": {"a": 4, "c": 6.57}, "sites": [["Zn", "2b", "1/3", "2/3", 0], ["Se", "2b", "1/3", "2/3", 0.374]], "relaxed_in": "r²SCAN", "starting_structure": "a measured one from the Crystallography Open Database"}, "values": {"host_band_gap_eV": 2.46, "stable_charges": null, "transition_levels": [{"charges": "+2/0", "above_valence_band_eV": 1.33, "below_conduction_band_eV": 1.12}], "formation_energy_with_fermi_level_at_valence_band_top_eV": {"+2": -0.42, "0": 2.24}, "formation_energy_with_fermi_level_in_mid_gap_eV": 2.04, "growth_for_these_energies": {"favours_the_defect": "most", "chemical_potentials_from_elements_at_0_K_eV": {"Se": -1.69}, "in_equilibrium_with": ["elemental Zn"]}, "opposite_growth": {"chemical_potentials_from_elements_at_0_K_eV": {"Se": 0.0}, "in_equilibrium_with": ["elemental Se"], "adds_to_formation_energy_eV": 1.69}}, "ground_state": {"method": "r²SCAN", "program": "our DFT code", "energy_above_hull_meV_per_atom": 0, "magnetic_order": "none"}, "notes_on_the_results": {"notes": ["Aligned by the mean electrostatic potential, HSE06's valence-band top lies 0.33 eV below r²SCAN's, and its conduction-band bottom 0.21 eV above r²SCAN's, whose gap is 1.92 eV with the supercell's settings. Unless it is said below, a deep level stays put while those edges move, so its depth changes by that edge's shift.", "The level (+2/0) takes more than one electron at once (negative U), and there the charge +1 lies 0.41 eV higher with its electron self-trapped (and its self-interaction taken out).", "At a charge of +2, its 4 nearest Zn (at first 2.45 Å away) move about 0.6 Å outwards. At a charge of 0, its 4 nearest Zn (at first 2.45 Å away) move by up to 0.4 Å outwards and 0.7 Å inwards.", "The following capture's numbers are only for information, and aren't settled, since one of its two states is never stable. At a charge of +1 the defect can capture a hole from the valence-band top, which frees 1.74 eV. The atoms then move, by 8.3 amu^½ Å in mass-weighted distance, and give 1.09 eV to phonons, so the emission peaks at 0.65 eV. Of that relaxation, 0.12 eV is the correction for the cell's size, mostly for the ions' polarisation beyond it. The motion and its forces are only those within the cell. By the forces that set off that motion, the phonons' mean energy is 14 meV, and so the Huang–Rhys factor is 75. That makes the band 0.30 eV wide at half its height in the cold, and 0.57 eV at 300 K. The two states' parabolas cross 0.10 eV up, which is the classical barrier to capture without light. Any error in HSE06's gap passes into these energies. This capture is at the level (+2/+1), 1.74 eV above the valence-band top and 0.72 eV below the conduction-band bottom. That isn't among the levels above, since the state at a charge of +1 misses being stable by 0.41 eV where it comes nearest. In that state the electron traps itself. 37% of its orbital is on one Zn, with 26% in all on three Se nearby. The Zn's 3 bonds to Se, of 2.37 Å, lengthen by 0.16 Å. The Zn moves 0.89 Å relative to those neighbours.", "No run was made at a negative charge, since the search stops where PBEsol shows no level of the defect's own for more electrons, so such a state isn't ruled out.", "A separate search, for the crystal's doping limits, found this defect lower, with a formation energy at the valence-band top of 6.73 eV at a charge of −2. So which charges are stable isn't settled, nor is any level or energy that this undercuts.", "These numbers aren't settled, and are only for information. The charges that came out stable are +2 and 0.", "With the Fermi level at the valence-band top, the formation energy is 1.32 eV at a charge of +1. By these runs that charge is never stable.", "With the Fermi level less than 0.21 eV above the valence-band top its energy is below zero, so it would form until it had pushed the Fermi level back.", "HSE06 often makes so wide a gap too narrow, by a few tenths of an eV or, in the widest, by over 2 eV, so levels may lie further from one edge or both than is given, and one just inside the true gap may be missed. The edges' error also passes into the formation energies of charged states, and of those with a shallow or localised carrier.", "Another form of this crystal is 4 meV per atom lower, so this one may be unstable to a distortion that this supercell can't hold."]}, "run_times": {"this_property": ["Our DFT code, r²SCAN single point (4 atoms, 144 k-points): 6 s on 4 vCPUs (AMD EPYC).", "Our DFT code, HSE06 single point (4 atoms, 144 k-points): 9 s on 16 vCPUs (AMD EPYC).", "Our DFT code, r²SCAN single point with band energies (4 atoms, 245 k-points, bands at 4 k-points): 7 s on 4 vCPUs (AMD EPYC).", "Our DFT code, r²SCAN DFPT Γ-point phonons, permittivity and Born charges with their ground state (4 atoms, 196 k-points, further k-points of its own for the field's response): 37 s on 4 vCPUs (AMD EPYC).", "pydefect, finite-size charge corrections, 12 runs: 2 to 5 s each on 4 vCPUs (AMD EPYC), summing to 38 s.", "Its runs, timed or not, include those on the perfect crystal, and any on an element, but not those behind its hull of competing phases."]}}